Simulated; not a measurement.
{"series": "CH3N(CH3)CH2CH2N* → CH3N(CH2)CH2CH2N* + H*, on the clean faces of conductors", "what_changes": "the face", "about": "These values are gathered from the members' own records, and the series may have further members that aren't given here. A pair of members is compared in the methods that have both. The methods disagree on it if two put it in opposite orders, each by more than any stated margin, and it's otherwise too close to tell if one is within that margin. Signs are counted likewise. A percentage is null where the mean size is within the margin. Agreement between methods doesn't show that they're right.", "quantities": [{"quantity": "the reaction's energy, in eV", "methods_and_checks": ["Plane-wave PAW DFT. rev-vdW-DF2 made the structures and vibrations, from starts that learned potentials proposed, and r²SCAN+rVV10, optB88-vdW and RPBE are single points on those structures. optB88-vdW is close kin to rev-vdW-DF2, so their agreement shows little, and RPBE has no dispersion, so it binds large fragments too weakly. A star marks what is adsorbed. Each fragment is alone in its cell on a clean face, where a film that grows is crowded and rough. Energies are electronic, with no zero-point energy unless they say so. Against 9 binding energies of H, O and small molecules on Ru, Rh and Ir, derived from measurements, the mean absolute error was 0.33 eV (29% of the mean size) in rev-vdW-DF2, 0.49 (43%) in r²SCAN+rVV10, 0.33 (29%) in optB88-vdW and 0.29 (25%) in RPBE. In rev-vdW-DF2, all of them were too strong. RPBE's error is mostly that of NH₃ and two alkanes, which it binds too weakly or not at all. In rev-vdW-DF2, 7 differences between them of over 0.2 eV (0.61 on average) were 25% off, and 100% had the right sign. So rev-vdW-DF2 missed our pass mark (0.2 eV and 25%, with differences under 50% off and 85% right in sign). Trends between faces are barely tested. No measured case had a halogen, a precursor or a large ligand, or was on Mo or a compound."], "members": [{"member": "CoSi₂(110)", "rev-vdW-DF2": 0.13, "r²SCAN+rVV10": -0.07, "optB88-vdW": 0.2, "RPBE": 0.35}, {"member": "Ni₂Al₃(10-11)", "rev-vdW-DF2": -0.57, "r²SCAN+rVV10": -0.67, "optB88-vdW": -0.62, "RPBE": -0.48}], "agreement": {"margin": 0.05, "all methods but RPBE": {"on_each_member's_sign": {"agree": 1, "disagree": 1}, "on_each_pair's_order": {"agree": 1, "disagree": 0}}, "all methods": {"on_each_member's_sign": {"agree": 1, "disagree": 1}, "on_each_pair's_order": {"agree": 1, "disagree": 0}}, "r²SCAN+rVV10 against rev-vdW-DF2": {"on_each_member's_sign": {"agree": 1, "disagree": 1}, "on_each_pair's_order": {"agree": 1, "disagree": 0}, "mean_difference": -0.15, "mean_absolute_difference_as_percent_of_the_mean_size": 42.9, "mean_absolute_difference_in_changes_between_members_as_percent_of_their_mean_size": 14.3}, "optB88-vdW against rev-vdW-DF2": {"on_each_member's_sign": {"agree": 2, "disagree": 0}, "on_each_pair's_order": {"agree": 1, "disagree": 0}, "mean_difference": 0.01, "mean_absolute_difference_as_percent_of_the_mean_size": 17.1, "mean_absolute_difference_in_changes_between_members_as_percent_of_their_mean_size": 17.1}, "RPBE against rev-vdW-DF2": {"on_each_member's_sign": {"agree": 2, "disagree": 0}, "on_each_pair's_order": {"agree": 1, "disagree": 0}, "mean_difference": 0.155, "mean_absolute_difference_as_percent_of_the_mean_size": 44.3, "mean_absolute_difference_in_changes_between_members_as_percent_of_their_mean_size": 18.6}}}, {"quantity": "the barrier, as the rise from the reactants to the highest of them, the top and the products, in eV", "methods_and_checks": ["Plane-wave PAW DFT. rev-vdW-DF2 made the structures and vibrations, from starts that learned potentials proposed, and r²SCAN+rVV10, optB88-vdW and RPBE are single points on those structures. optB88-vdW is close kin to rev-vdW-DF2, so their agreement shows little, and RPBE has no dispersion, so it binds large fragments too weakly. A star marks what is adsorbed. Each fragment is alone in its cell on a clean face, where a film that grows is crowded and rough. Energies are electronic, with no zero-point energy unless they say so. Against 15 barriers of small molecules on Ru, Rh, Ir and NiAl, derived from measurements (three are those of functionals that match molecular beams, one of them RPBE), the mean absolute error was 0.41 eV (46% of the mean size) in rev-vdW-DF2, 0.50 (55%) in r²SCAN+rVV10, 0.35 (39%) in optB88-vdW and 0.16 (18%) in RPBE. On average rev-vdW-DF2 put the 7 from the gas 0.56 eV (77%) too low, the 5 splittings on the surface 0.29 eV (31%) too low and the 3 recombinations 0.28 eV (22%) too high. In rev-vdW-DF2, 29 differences between them of over 0.2 eV (0.87 on average) were 58% off, and 86% had the right sign. So rev-vdW-DF2 missed our pass mark (0.2 eV and 25%, with differences under 50% off and 85% right in sign). RPBE met it. Trends between faces are barely tested. No measured case had a halogen, a precursor or a large ligand, or was on Mo or a silicide."], "members": [{"member": "CoSi₂(110)", "rev-vdW-DF2": 1.01, "r²SCAN+rVV10": 1.04, "optB88-vdW": 1.08, "RPBE": 1.0}, {"member": "Ni₂Al₃(10-11)", "rev-vdW-DF2": 1.38, "r²SCAN+rVV10": 1.38, "optB88-vdW": 1.45, "RPBE": 1.51}], "agreement": {"margin": 0.05, "all methods but RPBE": {"on_each_member's_sign": {"agree": 2, "disagree": 0}, "on_each_pair's_order": {"agree": 1, "disagree": 0}}, "all methods": {"on_each_member's_sign": {"agree": 2, "disagree": 0}, "on_each_pair's_order": {"agree": 1, "disagree": 0}}, "r²SCAN+rVV10 against rev-vdW-DF2": {"on_each_member's_sign": {"agree": 2, "disagree": 0}, "on_each_pair's_order": {"agree": 1, "disagree": 0}, "mean_difference": 0.015, "mean_absolute_difference_as_percent_of_the_mean_size": 1.3, "mean_absolute_difference_in_changes_between_members_as_percent_of_their_mean_size": 8.1}, "optB88-vdW against rev-vdW-DF2": {"on_each_member's_sign": {"agree": 2, "disagree": 0}, "on_each_pair's_order": {"agree": 1, "disagree": 0}, "mean_difference": 0.07, "mean_absolute_difference_as_percent_of_the_mean_size": 5.9, "mean_absolute_difference_in_changes_between_members_as_percent_of_their_mean_size": 0.0}, "RPBE against rev-vdW-DF2": {"on_each_member's_sign": {"agree": 2, "disagree": 0}, "on_each_pair's_order": {"agree": 1, "disagree": 0}, "mean_difference": 0.06, "mean_absolute_difference_as_percent_of_the_mean_size": 5.9, "mean_absolute_difference_in_changes_between_members_as_percent_of_their_mean_size": 37.8}}}]}